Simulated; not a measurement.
{"formula": "Na2CuFeO4", "space_group": "P2/m", "property": "orbital make-up of the electronic states", "method": {"name": "r²SCAN+U (U = 3 eV on Cu and 2.5 eV on Fe), with Löwdin's projections of the states", "program": "our DFT code", "known_error": "In our tests on eleven compounds of Cr to Ni, VASP's U, which acts on other orbitals than our DFT code's, gave the d states 1 to 9 points more of the valence edge, in one made the lowest empty state another band's, and moved the d states' centre up by up to 0.4 eV and the anion's p down by up to 0.6 in the five where those were compared, while another choice of orbitals often changes a share by 10 to 60% of itself."}, "notes": ["Our DFT code projects the states on free atoms' orbitals, made orthogonal by Löwdin's method, and our own script averages over energy, so counts and shares are approximate.", "A shell's centre is the mean energy of the middle 80% of its filled states, over all its element's atoms, and its marks are the means around their 10% and 90% points. Its count includes its share of the bonds, so a formally empty shell has one too.", "What a shell has below the lowest energy that is counted, as in the 2s bands of N, O and F, is left out, so its count can be short.", "Energies are from the valence-band top, and states are counted down to −12 eV. A shell may have gaps between its marks, so its centre is a mean and needn't be a level. Weight in a distant band can pull a mark far out, and the centre too.", "The U lowers the filled states of the shell that it acts on and raises the empty ones, so these figures depend on its size.", "The shares of the highest filled and the lowest empty state are means over any states that are degenerate with them. Those within 0.3 eV can differ, since a flatter band nearby can outweigh that state.", "The rest of the states lies in shells that aren't named, such as most elements' outer s, or in no orbital, as between the atoms. Most metals' empty p shells aren't projected on, so their neighbours' counts and shares take in part of that weight.", "The remaining notes are on the crystal's structure and ground state.", "In our tests on ten oxides and oxychlorides of divalent Cu, the gap in r²SCAN with a U missed measured ones by 0.4 eV on average, and was from 1.0 too narrow to 0.4 too wide.", "r²SCAN+U can choose the wrong magnetic order, or give one to a crystal that really has none.", "Where Cu is beyond divalent, the gap and the moments can be false: r²SCAN with a U gave both to LaCuO₃, whose films are paramagnetic metals (Wang et al., arXiv:2504.07369, 2025)."], "structure": {"cell": {"a": 5.186, "b": 3.004, "c": 5.589, "beta": 108.19}, "sites": [["Na", "1a", 0, 0, 0], ["Na", "1e", 0.5, 0.5, 0], ["Cu", "1f", 0, 0.5, 0.5], ["Fe", "1g", 0.5, 0, 0.5], ["O", "2m", 0.2319, 0, 0.7016], ["O", "2n", 0.2646, 0.5, 0.2952]], "relaxed_in": "r²SCAN+U (U = 3 eV on Cu and 2.5 eV on Fe)", "starting_structure": "a calculated one, made by putting other elements into a structure from the Materials Project or the Crystallography Open Database and relaxing it with the learned potential PET-OMat"}, "values": {"filled_shells": {"Cu 3d": {"electrons_per_atom": 9.0, "centre_eV": -4.89, "lower_mark_eV": -6.5, "upper_mark_eV": -2.6}, "Fe 3d": {"electrons_per_atom": 5.7, "centre_eV": -5.7, "lower_mark_eV": -7.0, "upper_mark_eV": -2.0}, "O 2p": {"electrons_per_atom": 5.2, "centre_eV": -2.68, "lower_mark_eV": -5.4, "upper_mark_eV": -0.8}}, "shares_within_0.3_eV_of_the_valence_band_top_percent": {"O 2p": 80, "Fe 3d": 17, "Cu 3d": 1, "the rest": 2}, "shares_within_0.3_eV_of_the_conduction_band_bottom_percent": {"Cu 3d": 46, "O 2p": 42, "Fe 3d": 6, "the rest": 6}, "shares_of_the_highest_filled_state_percent": {"O 2p": 80, "Fe 3d": 17, "Cu 3d": 1, "the rest": 1}, "shares_of_the_lowest_empty_state_percent": {"Cu 3d": 49, "O 2p": 41, "the rest": 10}}, "ground_state": {"method": "r²SCAN+U", "program": "our DFT code", "energy_above_hull_meV_per_atom": 27, "magnetic_order": "antiferromagnetic"}, "run_times": {"this_property": ["Our DFT code, r²SCAN+U single point with density of states (16 atoms, 180 k-points, 1,188-point k-mesh for the density of states, spin-polarised): 47 s on 16 vCPUs (Intel Xeon)."]}}